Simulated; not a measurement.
{"formula": "Sr5LaZn6", "space_group": "Cmmm", "property": "Bader charges", "method": {"name": "r²SCAN, with Bader's analysis of the density", "program": "our DFT code", "known_error": "In our tests on over 100 crystals, our DFT code's and VASP's mean charges of an element differed by 0.01 e in the median, and by about 0.3 e at most, in perchlorates, where our DFT code's match a calculation with all the electrons."}, "notes": ["Sites are numbered by element in the order of the structure's list, and are given only where an element's atoms differ by 0.05 e or more.", "A Bader charge is not an oxidation state: in a salt it's usually smaller, and in an alloy it also counts how the atoms share the space.", "Our own script averages the atoms' charges, and gives any maximum of the density on a bond between two like atoms of a non-metal or metalloid to those atoms.", "Electrons between the atoms, as in an electride, count as an atom's unless the density has a maximum there."], "structure": {"cell": {"a": 5.46, "b": 16.402, "c": 7.694}, "sites": [["Sr", "2a", 0, 0, 0], ["Sr", "4i", 0, 0.3334, 0], ["Sr", "4j", 0, 0.3312, 0.5], ["La", "2d", 0, 0, 0.5], ["Zn", "4l", 0, 0.5, 0.2711], ["Zn", "8n", 0, 0.1615, 0.2584]], "relaxed_in": "r²SCAN", "starting_structure": "a calculated one from the Alexandria database"}, "values": {"mean_charges_e": {"Sr": 1.23, "La": 1.13, "Zn": -1.22}, "charges_of_unlike_sites_e": {"Zn1": -1.18, "Zn2": -1.23}, "mean_basin_volumes_Å3": {"Sr": 21.8, "La": 27.2, "Zn": 34.7}}, "ground_state": {"method": "r²SCAN", "program": "our DFT code", "energy_above_hull_meV_per_atom": 39, "magnetic_order": "none"}, "run_times": {"this_property": ["Our DFT code, r²SCAN single point with Bader charges (12 atoms, 270 k-points): 17 s on 16 vCPUs (AMD EPYC)."]}}